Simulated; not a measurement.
{"material": "amorphous SiO₂/largely crystalline HfO₂ with an oxide layer of 75% Y and 25% Li", "family": "dipole layers between amorphous silica and largely crystalline hafnia", "design": {"dopant": "Li", "codopant": "Y", "share": 75}, "added_cations_1e14_per_cm2": {"Li": 1.81, "Y": 5.44}, "method": "Learned potentials made this structure. NEP89 quenched the two films, and PET-MAD relaxed them, and then, with every mass set to 25 u, melted the middle of the stack at 5000 K, held it at 3200 K for 4.5 ps, cooled it to 1400 K in 9 ps and then to 100 K, and relaxed it. r²SCAN at 500 eV (PAW, Γ point, dipole correction) then relaxed it for up to 12 steps, towards 0.12 eV/Å. Atoms tagged 0 stayed where the potentials put them, and those tagged 2 moved as one body. The undoped stacks' and crystalline oxides' values were calculated beforehand in the DFT code, with the same PAW files. A threshold shift is the vacuum step of a blank, which is the same stack with a layer of HfO₂, less this stack's.", "check_against_measurements": "This method missed its check: for six elements, differences between mean shifts were 0.32 V off, where 0.25 was allowed and predicting no change gives 0.44. That supports a large change's direction, and not its size. The other quantities are unchecked. No measured shift was compared for Li. Measured with Y alone, in other stacks: −0.14 V for 0.1 nm of its oxide, and −0.22 V for 0.7 nm (Zheng et al., IEEE Transactions on Electron Devices, 2022).", "limits": "There is no silicon channel, gate metal or fixed charge, and the layer was put at the interface by hand. The potentials have no explicit long-range electrostatics. PET-MAD's energies favour large dipoles more than r²SCAN's do, so it probably exaggerates differences between layers. The slab's free faces can set its gap. The melt's height is fixed by an assumed volume for each oxide, which the added thickness mostly repeats.", "note": "This is one small glass. Its step scatters from glass to glass by 0.6 to 1.2 V, depending on the layer, so only the mean of many is a prediction. A state's shares are as the DFT code divides it among the atoms, and another division would give other shares.", "zero_of_the_shifts": "The blank only adds HfO₂ to HfO₂, which should shift nothing, yet its vacuum step lies 0.26 ± 0.05 V from that of the stack with no layer, for an unknown cause. So the zero of these shifts is unsure by about that much, and those from the blank were mostly more negative than the measured ones.", "threshold_shift_of_all_cells_V": {"mean": -0.529, "standard_error": 0.073, "cells": 128, "mean_from_the_stack_with_no_layer": -0.265}, "r2SCAN": {"vacuum_step_hafnia_less_silica_eV": -0.502, "slab_gap_eV": 4.031, "highest_filled_state_shares": {"O": 0.95, "Si": 0.0, "Hf": 0.05, "Y": 0.0, "Li": 0.0}, "lowest_empty_state_shares": {"O": 0.47, "Si": 0.03, "Hf": 0.42, "Y": 0.06, "Li": 0.02}, "threshold_shift_V": -0.92, "largest_force_left_eV_per_angstrom": 0.098, "dopants": {"Li": {"effective_coordination_number": 3.72, "oxygen_bond_angstrom": 2.038, "share_of_its_oxygens_on_Si": 0.29, "share_of_its_oxygens_on_Hf": 0.57}, "Y": {"effective_coordination_number": 5.64, "oxygen_bond_angstrom": 2.278, "share_of_its_oxygens_on_Si": 0.54, "share_of_its_oxygens_on_Hf": 0.58}}, "Si_O_Si_bridges": 40, "oxygens_on_one_Si": 16, "O_O_bonds": 0}, "structure_from_the_learned_potentials": {"cell_angstrom": [10.5, 10.5, 29.0], "elements": "O O Si O O O O O O Si Si O Si Si Si O O O Si O O O Si O O O Si Si O O Si O O O Si O Si O O Si O O O O O Si O Si O Si Si O O Si Si Si O O O O O Si O O O O Si Si O O O O Hf Hf O Hf O O Hf O Hf O O Hf Hf O Hf O Hf O O O O O O Hf O O O O O Hf O Hf O O Hf Hf O O Hf O O O O O O O O O Hf O O O O Hf O O Hf Hf Hf O O Hf O Hf Hf O O O O O Hf O O Y Y O O O Y O Li O Li O O O Y Y Y O", "tags": "100001000111110101000100000111101001000111011101100111001001000100101010111212121111222121222211111122111121212122212122121122121111222222221122111111111111111111", "positions_angstrom": [[3.223, 3.638, 11.601], [2.27, 1.735, 8.493], [4.449, 5.534, 6.295], [8.019, 7.15, 5.303], [8.524, 3.012, 6.527], [2.423, 6.068, 10.766], [5.318, 6.712, 5.554], [0.569, 9.319, 8.743], [6.514, 10.289, 7.793], [2.903, 0.82, 9.698], [2.549, 7.664, 15.16], [5.938, 8.61, 9.927], [0.309, 1.833, 17.101], [1.733, 1.235, 14.606], [6.81, 8.898, 8.61], [1.521, 1.016, 16.221], [5.598, 1.404, 5.93], [8.338, 9.063, 9.235], [6.651, 0.181, 6.195], [6.735, 7.722, 7.5], [9.37, 0.597, 7.946], [5.451, 2.416, 12.456], [8.494, 4.187, 7.64], [1.124, 5.967, 8.418], [9.398, 8.479, 6.994], [2.342, 7.92, 7.272], [1.857, 1.486, 6.905], [9.602, 3.662, 10.318], [4.295, 1.513, 10.284], [9.259, 6.364, 13.175], [8.999, 6.304, 11.579], [7.057, 4.287, 8.34], [4.313, 5.824, 12.534], [2.818, 5.676, 6.201], [5.484, 4.293, 8.685], [1.715, 5.068, 13.174], [4.62, 2.615, 6.428], [8.17, 0.663, 5.758], [8.886, 5.684, 7.224], [6.692, 8.52, 11.374], [0.49, 0.98, 13.581], [3.045, 0.305, 14.287], [1.88, 10.378, 6.673], [3.045, 8.646, 16.367], [9.621, 2.348, 11.257], [1.013, 5.825, 10.027], [4.791, 5.529, 7.89], [2.882, 5.22, 12.099], [7.193, 9.976, 11.858], [1.972, 9.331, 7.906], [1.638, 6.504, 6.952], [8.631, 4.806, 10.99], [1.049, 2.436, 18.418], [4.769, 7.122, 13.395], [9.27, 1.555, 6.623], [6.573, 7.714, 5.881], [0.649, 4.262, 10.49], [0.367, 1.914, 6.346], [4.869, 4.063, 5.695], [5.323, 4.069, 10.269], [4.868, 2.918, 8.029], [9.285, 6.987, 6.341], [3.149, 9.836, 8.898], [7.759, 7.314, 11.326], [9.59, 3.572, 8.668], [6.321, 9.27, 5.408], [4.643, 2.868, 11.155], [9.541, 9.507, 8.25], [1.933, 0.888, 10.968], [3.066, 2.214, 6.108], [10.307, 6.725, 10.661], [0.346, 6.641, 5.95], [4.769, 4.594, 19.488], [8.097, 4.415, 19.607], [10.237, 0.268, 20.012], [3.122, 0.7, 22.16], [6.633, 0.604, 20.054], [8.372, 9.792, 21.681], [4.856, 10.139, 19.52], [6.62, 7.387, 23.695], [1.496, 9.764, 19.664], [3.35, 3.276, 19.822], [6.576, 5.843, 20.034], [5.678, 2.415, 17.198], [10.121, 5.948, 22.171], [3.118, 4.574, 23.645], [8.375, 3.283, 23.268], [4.473, 0.785, 17.839], [4.873, 8.535, 23.265], [5.618, 9.662, 15.2], [1.373, 7.064, 21.879], [4.87, 1.819, 21.875], [4.872, 7.066, 21.877], [3.12, 9.824, 23.628], [8.037, 7.889, 16.342], [8.471, 0.87, 19.109], [6.04, 8.956, 18.401], [9.717, 0.646, 17.375], [5.232, 6.299, 17.803], [8.812, 7.825, 19.01], [10.12, 7.386, 23.694], [3.122, 5.947, 22.171], [2.037, 2.798, 14.316], [1.589, 4.018, 19.536], [5.022, 1.701, 15.421], [3.413, 7.906, 13.823], [6.621, 5.95, 22.168], [9.504, 7.466, 14.829], [10.126, 2.134, 23.688], [0.965, 8.076, 18.542], [8.372, 8.538, 23.266], [8.264, 5.459, 17.92], [8.377, 4.542, 21.688], [1.376, 1.818, 21.869], [1.367, 9.79, 21.681], [3.133, 5.826, 19.975], [6.624, 9.83, 23.637], [10.282, 3.081, 16.196], [4.877, 9.791, 21.682], [10.126, 4.576, 23.646], [7.142, 7.354, 18.17], [3.122, 2.13, 23.695], [3.001, 6.153, 15.78], [8.964, 2.698, 19.268], [4.867, 4.54, 21.689], [4.871, 3.283, 23.27], [10.109, 5.359, 19.906], [6.622, 4.577, 23.639], [4.05, 10.452, 16.047], [5.068, 5.315, 16.121], [10.138, 6.524, 18.212], [3.358, 8.743, 19.378], [8.37, 7.067, 21.877], [10.124, 0.699, 22.162], [6.622, 2.136, 23.691], [1.372, 8.534, 23.266], [6.622, 0.701, 22.163], [3.124, 7.384, 23.697], [10.121, 9.828, 23.636], [8.373, 1.818, 21.875], [10.063, 5.967, 16.13], [2.989, 0.547, 20.086], [1.374, 3.283, 23.267], [1.372, 4.539, 21.686], [7.234, 1.152, 17.425], [8.97, 0.475, 12.793], [5.518, 0.365, 13.29], [7.444, 1.094, 14.109], [6.501, 3.94, 15.938], [4.229, 3.951, 17.392], [1.253, 4.611, 15.471], [6.36, 3.415, 18.979], [6.367, 2.792, 14.325], [5.614, 6.56, 14.627], [8.658, 4.264, 16.422], [9.054, 9.33, 14.262], [5.525, 8.24, 12.485], [0.988, 7.789, 14.869], [2.94, 7.071, 18.16], [7.708, 10.136, 15.881], [1.268, 2.572, 12.111], [1.423, 5.29, 17.938]]}, "structure_after_r2SCAN": {"cell_angstrom": [10.5, 10.5, 29.0], "elements": "O O Si O O O O O O Si Si O Si Si Si O O O Si O O O Si O O O Si Si O O Si O O O Si O Si O O Si O O O O O Si O Si O Si Si O O Si Si Si O O O O O Si O O O O Si Si O O O O Hf Hf O Hf O O Hf O Hf O O Hf Hf O Hf O Hf O O O O O O Hf O O O O O Hf O Hf O O Hf Hf O O Hf O O O O O O O O O Hf O O O O Hf O O Hf Hf Hf O O Hf O Hf Hf O O O O O Hf O O Y Y O O O Y O Li O Li O O O Y Y Y O", "tags": "100001000111110101000100000111101001000111011101100111001001000100101010111212121111222121222211111122111121212122212122121122121111222222221122111111111111111111", "positions_angstrom": [[3.251, 3.528, 11.518], [2.27, 1.735, 8.493], [4.449, 5.534, 6.295], [8.019, 7.15, 5.303], [8.524, 3.012, 6.527], [2.444, 5.992, 10.75], [5.318, 6.712, 5.554], [0.569, 9.319, 8.743], [6.514, 10.289, 7.793], [2.929, 0.809, 9.682], [2.616, 7.456, 15.036], [5.919, 8.559, 9.889], [0.346, 1.55, 16.92], [1.846, 0.99, 14.482], [6.81, 8.898, 8.61], [1.566, 0.734, 16.073], [5.598, 1.404, 5.93], [8.338, 9.067, 9.227], [6.651, 0.181, 6.195], [6.735, 7.722, 7.5], [9.37, 0.597, 7.946], [5.531, 2.35, 12.387], [8.494, 4.187, 7.64], [1.124, 5.967, 8.418], [9.398, 8.479, 6.994], [2.342, 7.92, 7.272], [1.857, 1.486, 6.905], [9.632, 3.576, 10.303], [4.351, 1.459, 10.23], [9.229, 6.188, 13.084], [8.987, 6.186, 11.499], [7.057, 4.287, 8.34], [4.371, 5.655, 12.458], [2.818, 5.676, 6.201], [5.484, 4.293, 8.685], [1.764, 4.871, 13.119], [4.62, 2.615, 6.428], [8.17, 0.663, 5.758], [8.886, 5.684, 7.224], [6.72, 8.4, 11.306], [0.588, 0.803, 13.464], [3.149, 0.062, 14.145], [1.88, 10.378, 6.673], [3.144, 8.418, 16.245], [9.665, 2.249, 11.21], [1.027, 5.762, 10.02], [4.791, 5.529, 7.89], [2.92, 5.095, 12.041], [7.25, 9.842, 11.773], [1.972, 9.331, 7.906], [1.638, 6.504, 6.952], [8.627, 4.694, 10.934], [1.078, 2.16, 18.234], [4.848, 6.953, 13.31], [9.27, 1.555, 6.623], [6.573, 7.714, 5.881], [0.667, 4.2, 10.467], [0.367, 1.914, 6.346], [4.869, 4.063, 5.695], [5.352, 4.045, 10.26], [4.868, 2.918, 8.029], [9.285, 6.987, 6.341], [3.149, 9.836, 8.898], [7.76, 7.183, 11.181], [9.59, 3.572, 8.668], [6.321, 9.27, 5.408], [4.696, 2.806, 11.111], [9.541, 9.507, 8.25], [1.971, 0.864, 10.949], [3.066, 2.214, 6.108], [10.31, 6.652, 10.634], [0.346, 6.641, 5.95], [4.836, 4.3, 19.291], [8.163, 4.143, 19.388], [10.304, -0.012, 19.798], [3.184, 0.384, 21.943], [6.683, 0.302, 19.839], [8.434, 9.475, 21.464], [4.911, 9.861, 19.31], [6.683, 7.07, 23.477], [1.556, 9.486, 19.455], [3.413, 2.98, 19.594], [6.64, 5.546, 19.827], [5.762, 2.153, 16.993], [10.184, 5.631, 21.954], [3.18, 4.257, 23.428], [8.437, 2.966, 23.05], [4.552, 0.534, 17.632], [4.935, 8.218, 23.048], [5.758, 9.42, 14.994], [1.435, 6.747, 21.662], [4.932, 1.502, 21.657], [4.934, 6.749, 21.659], [3.182, 9.507, 23.411], [8.153, 7.682, 16.172], [8.527, 0.587, 18.926], [6.054, 8.664, 18.155], [9.757, 0.357, 17.178], [5.313, 5.994, 17.614], [8.855, 7.538, 18.834], [10.182, 7.069, 23.477], [3.184, 5.63, 21.954], [2.182, 2.562, 14.25], [1.661, 3.732, 19.348], [5.156, 1.432, 15.201], [3.485, 7.724, 13.711], [6.683, 5.634, 21.951], [9.596, 7.271, 14.704], [10.188, 1.817, 23.47], [1.033, 7.794, 18.333], [8.434, 8.221, 23.049], [8.339, 5.199, 17.704], [8.439, 4.226, 21.471], [1.438, 1.501, 21.652], [1.429, 9.473, 21.464], [3.188, 5.516, 19.763], [6.686, 9.513, 23.42], [10.327, 2.803, 16.017], [4.939, 9.474, 21.465], [10.189, 4.259, 23.428], [7.21, 7.09, 17.954], [3.184, 1.814, 23.477], [3.068, 5.942, 15.625], [9.004, 2.416, 19.075], [4.929, 4.223, 21.471], [4.933, 2.966, 23.052], [10.177, 5.076, 19.701], [6.684, 4.26, 23.422], [4.191, 10.163, 15.86], [5.12, 5.038, 15.935], [10.208, 6.258, 18.031], [3.415, 8.452, 19.221], [8.432, 6.75, 21.66], [10.186, 0.382, 21.944], [6.684, 1.82, 23.473], [1.434, 8.217, 23.048], [6.684, 0.384, 21.945], [3.186, 7.067, 23.48], [10.183, 9.511, 23.419], [8.435, 1.501, 21.657], [10.164, 5.724, 15.95], [3.044, 0.266, 19.857], [1.437, 2.966, 23.05], [1.434, 4.222, 21.469], [7.298, 0.892, 17.247], [9.096, 0.281, 12.645], [5.618, 0.268, 13.178], [7.593, 0.942, 13.964], [6.592, 3.708, 15.765], [4.259, 3.664, 17.145], [1.361, 4.342, 15.445], [6.417, 3.144, 18.758], [6.554, 2.639, 14.148], [5.707, 6.356, 14.513], [8.727, 4.053, 16.177], [9.164, 9.121, 14.067], [5.582, 8.075, 12.406], [1.066, 7.637, 14.754], [3.026, 6.804, 17.992], [7.842, 9.937, 15.688], [1.297, 2.517, 12.122], [1.495, 5.003, 17.74]]}, "run_times": ["melt and quench of 2 cells with the learned potential PET-MAD, 64 runs (162 atoms): 1,920 to 5,790 s each on 4 vCPUs (AMD EPYC, Intel Xeon).", "r²SCAN relaxation, 128 runs (162 atoms): 92 to 1,271 s each on 16 vCPUs (AMD EPYC, Intel Xeon).", "HSE06 single point, 4 runs (162 atoms): 438 to 804 s each on 16 vCPUs (AMD EPYC, Intel Xeon)."]}